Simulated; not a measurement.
{"material": "amorphous SiO₂/largely crystalline HfO₂ with an oxide layer of 75% Gd and 25% Ba", "family": "dipole layers between amorphous silica and largely crystalline hafnia", "design": {"dopant": "Ba", "codopant": "Gd", "share": 75}, "added_cations_1e14_per_cm2": {"Ba": 1.81, "Gd": 5.44}, "method": "Learned potentials made this structure. NEP89 quenched the two films, and PET-MAD relaxed them, and then, with every mass set to 25 u, melted the middle of the stack at 5000 K, held it at 3200 K for 4.5 ps, cooled it to 1400 K in 9 ps and then to 100 K, and relaxed it. r²SCAN in VASP at 420 eV (PAW, Γ point, dipole correction) then relaxed it for up to 12 steps, towards 0.12 eV/Å. Atoms tagged 0 stayed where the potentials put them, and those tagged 2 moved as one body. A threshold shift is the vacuum step of a blank, which is the same stack with a layer of HfO₂, less this stack's. The learned potential is poor for open 4f shells, so it melted Y in place of Gd, and only the DFT relaxation tells the two apart. There Gd is trivalent, with its 4f electrons held in the core, so their levels are left out of the gap. Our DFT code has no PAW file of Eu, Gd or Yb with 4f in the core, so VASP calculated these cells. The undoped ones are our DFT code's.", "check_against_measurements": "This method missed its check: for six elements, differences between mean shifts were 0.32 V off, where 0.25 was allowed and predicting no change gives 0.44. That supports a large change's direction, and not its size. The other quantities are unchecked. No measured shift was compared for Ba. Measured with Gd alone, in other stacks: about −0.35 V from a cap of unknown dose, though +0.11 V without the gate's silicon overlayer (Caraveo-Frescas et al., Applied Physics Letters, 2012).", "limits": "There is no silicon channel, gate metal or fixed charge, and the layer was put at the interface by hand. The potentials have no explicit long-range electrostatics. PET-MAD's energies favour large dipoles more than r²SCAN's do, so it probably exaggerates differences between layers. The slab's free faces can set its gap. The melt's height is fixed by an assumed volume for each oxide, which the added thickness mostly repeats.", "note": "This is one small glass. Its step scatters from glass to glass by 0.6 to 1.2 V, depending on the layer, so only the mean of many is a prediction. A state's shares are of its weight inside VASP's PAW spheres, and another division would give other shares.", "zero_of_the_shifts": "The blank only adds HfO₂ to HfO₂, which should shift nothing, yet its vacuum step lies 0.26 ± 0.05 V from that of the stack with no layer, for an unknown cause. So the zero of these shifts is unsure by about that much, and those from the blank were mostly more negative than the measured ones.", "threshold_shift_of_all_cells_V": {"mean": -0.857, "standard_error": 0.074, "cells": 128, "mean_from_the_stack_with_no_layer": -0.592}, "r2SCAN": {"vacuum_step_hafnia_less_silica_eV": -1.729, "slab_gap_eV": 4.067, "highest_filled_state_shares": {"O": 0.91, "Si": 0.0, "Hf": 0.01, "Gd": 0.07, "Ba": 0.0}, "lowest_empty_state_shares": {"O": 0.15, "Si": 0.0, "Hf": 0.85, "Gd": 0.0, "Ba": 0.0}, "threshold_shift_V": 0.053, "largest_force_left_eV_per_angstrom": 0.081, "dopants": {"Ba": {"effective_coordination_number": 5.44, "oxygen_bond_angstrom": 2.733, "share_of_its_oxygens_on_Si": 0.42, "share_of_its_oxygens_on_Hf": 0.75}, "Gd": {"effective_coordination_number": 5.27, "oxygen_bond_angstrom": 2.28, "share_of_its_oxygens_on_Si": 0.23, "share_of_its_oxygens_on_Hf": 0.81}}, "Si_O_Si_bridges": 44, "oxygens_on_one_Si": 8, "O_O_bonds": 0}, "structure_from_the_learned_potentials": {"cell_angstrom": [10.5, 10.5, 30.0], "elements": "O O O O Si O O Si Si Si O O Si O O O O Si Si O O O O O Si Si O Si O O O O O Si Si Si O Si Si Si Si O O O O O O Si O O O O O O O O O O Si Si Si O O Si O O Si O O O Si O O O Hf O O Hf O O O Hf O O Hf O Hf Hf O O O O Hf Hf Hf O O O Hf Hf O O O O O O O Hf Hf Hf Hf O O Hf Hf O O O O Hf O O Hf Hf O Hf O Hf O O O Hf O O O O O O Hf O O O O O O O O O O O Gd O O O Gd Ba Gd O Gd O Gd Ba Gd", "tags": "0100101111100111011011101001101010000000011100100110101000010000011011102121121212222122211211122112222222111111122211111211211212121212222212111111111111111111111", "positions_angstrom": [[6.782, 2.084, 7.728], [7.845, 8.84, 13.062], [2.41, 1.189, 8.526], [6.141, 0.869, 5.489], [0.352, 7.315, 11.698], [6.708, 7.78, 6.757], [5.745, 7.216, 12.594], [10.401, 1.98, 11.281], [10.148, 4.986, 10.036], [6.621, 8.492, 12.056], [3.055, 3.159, 12.634], [4.824, 8.987, 5.61], [7.979, 6.825, 7.175], [2.4, 4.538, 14.837], [4.515, 6.103, 10.366], [0.668, 5.888, 10.969], [10.348, 5.186, 8.41], [2.362, 0.464, 9.973], [8.517, 7.311, 10.065], [9.706, 1.882, 8.131], [1.324, 1.266, 10.902], [1.582, 8.233, 12.05], [8.681, 5.704, 10.357], [5.014, 4.557, 7.925], [5.207, 0.67, 11.319], [10.426, 5.354, 6.795], [1.465, 5.712, 6.343], [3.018, 5.975, 14.543], [2.084, 9.412, 9.572], [2.702, 5.34, 8.621], [10.264, 3.468, 10.569], [10.083, 3.88, 6.238], [10.16, 1.967, 12.858], [9.359, 0.531, 8.965], [7.016, 2.098, 6.115], [4.957, 0.007, 6.217], [5.346, 5.989, 5.667], [6.513, 0.741, 8.585], [1.21, 9.049, 8.249], [5.143, 7.518, 6.277], [9.977, 2.309, 6.584], [7.161, 7.988, 10.631], [10.312, 9.583, 14.135], [9.933, 7.142, 13.113], [9.336, 6.486, 6.3], [7.905, 10.429, 8.604], [3.724, 0.423, 10.804], [2.366, 6.455, 7.494], [0.948, 1.643, 6.25], [5.711, 9.811, 12.036], [6.144, 1.05, 10.084], [7.331, 5.355, 7.364], [9.776, 8.08, 10.726], [8.602, 1.874, 5.775], [4.145, 3.58, 10.218], [1.222, 7.476, 8.039], [6.362, 3.542, 5.715], [3.753, 7.246, 7.14], [2.174, 0.802, 6.929], [4.678, 6.107, 12.004], [5.979, 4.816, 6.645], [10.334, 9.829, 8.524], [5.356, 10.391, 7.814], [4.13, 4.898, 9.242], [1.809, 9.721, 6.901], [3.362, 6.308, 12.949], [4.41, 3.329, 11.83], [3.577, 0.885, 6.109], [9.341, 0.985, 10.512], [5.278, 4.631, 12.379], [9.206, 8.41, 13.84], [8.545, 7.534, 8.495], [7.618, 5.491, 22.685], [6.232, 0.337, 16.708], [2.366, 6.61, 22.982], [2.357, 7.284, 20.81], [3.112, 0.484, 13.923], [9.368, 1.359, 22.983], [9.379, 6.826, 20.786], [7.616, 8.018, 22.493], [5.848, 1.526, 20.851], [4.116, 4.027, 24.082], [4.108, 2.77, 22.499], [5.866, 7.983, 24.445], [2.366, 1.362, 22.983], [4.771, 2.589, 15.5], [5.868, 6.609, 22.977], [4.115, 9.276, 24.08], [2.369, 5.176, 24.511], [1.371, 2.052, 15.593], [9.269, 9.381, 20.55], [0.613, 8.017, 22.496], [7.62, 8.192, 20.346], [2.336, 0.209, 18.235], [3.966, 2.694, 20.354], [5.869, 5.175, 24.505], [0.614, 2.768, 22.5], [5.838, 9.169, 20.557], [7.495, 9.33, 16.677], [5.867, 1.359, 22.982], [9.367, 2.732, 24.453], [2.364, 7.984, 24.451], [5.866, 10.423, 24.508], [2.367, 10.425, 24.509], [4.116, 0.244, 22.689], [7.616, 2.767, 22.497], [7.602, 6.933, 18.684], [6.466, 2.408, 16.558], [7.443, 2.848, 20.336], [0.818, 2.814, 20.324], [4.25, 7.864, 20.304], [5.553, 3.928, 20.058], [7.37, 1.853, 18.593], [0.616, 9.272, 24.08], [7.617, 9.272, 24.078], [9.367, 10.422, 24.51], [8.09, 2.373, 15.53], [7.578, 9.517, 18.648], [5.915, 6.668, 20.811], [3.057, 2.364, 14.478], [0.04, 4.326, 19.334], [7.617, 0.242, 22.691], [9.418, 5.831, 18.792], [6.124, 5.473, 18.915], [9.366, 7.98, 24.448], [0.509, 8.205, 20.431], [9.862, 5.857, 16.859], [7.618, 4.025, 24.078], [6.342, 4.378, 17.242], [9.365, 5.174, 24.507], [2.522, 3.898, 19.902], [0.617, 4.024, 24.084], [7.933, 4.59, 19.598], [5.865, 2.735, 24.45], [4.418, 6.642, 18.63], [0.617, 0.241, 22.69], [0.618, 5.489, 22.691], [2.365, 2.734, 24.455], [9.368, 6.608, 22.978], [4.108, 8.019, 22.495], [9.34, 1.9, 20.687], [4.115, 5.493, 22.69], [2.363, 1.49, 20.918], [0.314, 7.398, 18.616], [1.067, 9.834, 19.432], [3.922, 1.552, 18.627], [2.071, 7.256, 15.139], [5.307, 2.015, 12.203], [3.838, 9.303, 18.817], [4.352, 6.215, 15.431], [2.035, 9.238, 13.828], [6.062, 8.022, 16.428], [2.153, 9.458, 16.672], [8.667, 7.984, 15.327], [3.983, 7.881, 16.841], [1.609, 4.106, 17.229], [9.471, 0.374, 18.943], [0.864, 1.726, 18.569], [0.209, 7.941, 16.511], [9.486, 10.072, 16.811], [9.954, 1.351, 14.889], [6.884, 5.821, 15.126], [5.704, 0.214, 19.044]]}, "structure_after_r2SCAN": {"cell_angstrom": [10.5, 10.5, 30.0], "elements": "O O O O Si O O Si Si Si O O Si O O O O Si Si O O O O O Si Si O Si O O O O O Si Si Si O Si Si Si Si O O O O O O Si O O O O O O O O O O Si Si Si O O Si O O Si O O O Si O O O Hf O O Hf O O O Hf O O Hf O Hf Hf O O O O Hf Hf Hf O O O Hf Hf O O O O O O O Hf Hf Hf Hf O O Hf Hf O O O O Hf O O Hf Hf O Hf O Hf O O O Hf O O O O O O Hf O O O O O O O O O O O Gd O O O Gd Ba Gd O Gd O Gd Ba Gd", "tags": "0100101111100111011011101001101010000000011100100110101000010000011011102121121212222122211211122112222222111111122211111211211212121212222212111111111111111111111", "positions_angstrom": [[6.782, 2.084, 7.728], [7.773, 8.788, 13.023], [2.41, 1.189, 8.526], [6.141, 0.869, 5.489], [0.369, 7.319, 11.674], [6.708, 7.78, 6.757], [5.623, 7.234, 12.578], [10.403, 1.987, 11.258], [10.162, 4.99, 10.029], [6.547, 8.46, 12.018], [3.057, 3.127, 12.574], [4.824, 8.987, 5.61], [7.979, 6.825, 7.175], [2.225, 4.367, 14.74], [4.504, 6.106, 10.346], [0.696, 5.908, 10.926], [10.348, 5.186, 8.41], [2.366, 0.462, 9.972], [8.516, 7.303, 10.063], [9.706, 1.882, 8.131], [1.316, 1.263, 10.884], [1.58, 8.237, 12.085], [8.694, 5.7, 10.367], [5.014, 4.557, 7.925], [5.208, 0.68, 11.312], [10.426, 5.354, 6.795], [1.465, 5.712, 6.343], [2.911, 5.777, 14.449], [2.093, 9.407, 9.572], [2.702, 5.34, 8.621], [10.28, 3.476, 10.562], [10.083, 3.88, 6.238], [10.165, 1.977, 12.836], [9.359, 0.531, 8.965], [7.016, 2.098, 6.115], [4.957, 0.007, 6.217], [5.346, 5.989, 5.667], [6.513, 0.741, 8.585], [1.21, 9.049, 8.249], [5.143, 7.518, 6.277], [9.977, 2.309, 6.584], [7.13, 7.929, 10.621], [10.187, 9.533, 14.055], [9.92, 7.084, 13.064], [9.336, 6.486, 6.3], [7.905, 10.429, 8.604], [3.728, 0.456, 10.792], [2.366, 6.455, 7.494], [0.948, 1.643, 6.25], [5.696, 9.809, 11.997], [6.144, 1.063, 10.078], [7.331, 5.355, 7.364], [9.769, 8.089, 10.723], [8.602, 1.874, 5.775], [4.172, 3.574, 10.203], [1.222, 7.476, 8.039], [6.362, 3.542, 5.715], [3.753, 7.246, 7.14], [2.174, 0.802, 6.929], [4.613, 6.083, 11.983], [5.979, 4.816, 6.645], [10.334, 9.829, 8.524], [5.356, 10.391, 7.814], [4.13, 4.898, 9.242], [1.809, 9.721, 6.901], [3.254, 6.175, 12.876], [4.43, 3.315, 11.81], [3.577, 0.885, 6.109], [9.332, 0.993, 10.509], [5.279, 4.632, 12.363], [9.132, 8.327, 13.758], [8.545, 7.534, 8.495], [7.395, 5.204, 22.503], [6.089, 0.153, 16.512], [2.143, 6.324, 22.8], [2.145, 7.005, 20.644], [3.141, 0.43, 13.775], [9.145, 1.072, 22.801], [9.18, 6.531, 20.618], [7.393, 7.731, 22.311], [5.62, 1.253, 20.688], [3.893, 3.74, 23.9], [3.885, 2.483, 22.317], [5.643, 7.696, 24.263], [2.143, 1.075, 22.801], [4.627, 2.481, 15.428], [5.645, 6.322, 22.795], [3.892, 8.989, 23.898], [2.146, 4.89, 24.33], [1.311, 1.848, 15.526], [9.068, 9.069, 20.394], [0.39, 7.73, 22.314], [7.418, 7.914, 20.174], [2.125, -0.023, 18.081], [3.747, 2.417, 20.201], [5.646, 4.888, 24.324], [0.391, 2.481, 22.319], [5.643, 8.871, 20.369], [7.349, 9.156, 16.478], [5.644, 1.073, 22.8], [9.144, 2.445, 24.272], [2.141, 7.697, 24.269], [5.643, 10.137, 24.326], [2.144, 10.139, 24.328], [3.893, -0.042, 22.508], [7.393, 2.48, 22.316], [7.404, 6.648, 18.547], [6.324, 2.225, 16.444], [7.215, 2.582, 20.191], [0.596, 2.541, 20.174], [4.032, 7.596, 20.138], [5.323, 3.634, 19.869], [7.174, 1.622, 18.441], [0.393, 8.986, 23.898], [7.394, 8.985, 23.897], [9.144, 10.135, 24.328], [7.919, 2.306, 15.403], [7.392, 9.224, 18.455], [5.69, 6.388, 20.66], [2.959, 2.271, 14.381], [-0.201, 3.998, 19.136], [7.394, -0.044, 22.51], [9.192, 5.52, 18.639], [5.931, 5.214, 18.802], [9.143, 7.694, 24.266], [0.299, 7.9, 20.25], [9.596, 5.579, 16.7], [7.395, 3.739, 23.896], [6.21, 4.171, 17.135], [9.142, 4.888, 24.326], [2.292, 3.63, 19.807], [0.394, 3.737, 23.903], [7.712, 4.334, 19.523], [5.642, 2.448, 24.268], [4.243, 6.394, 18.477], [0.394, -0.046, 22.508], [0.396, 5.203, 22.51], [2.142, 2.447, 24.273], [9.145, 6.322, 22.796], [3.885, 7.733, 22.314], [9.118, 1.637, 20.556], [3.892, 5.206, 22.509], [2.143, 1.199, 20.744], [0.156, 7.005, 18.479], [0.824, 9.49, 19.171], [3.689, 1.317, 18.459], [1.998, 7.039, 15.12], [5.346, 2.021, 12.201], [3.589, 9.057, 18.703], [4.273, 5.939, 15.312], [1.954, 9.249, 13.923], [5.952, 7.826, 16.237], [2.017, 9.318, 16.461], [8.571, 7.81, 15.209], [3.869, 7.652, 16.673], [1.519, 3.912, 17.161], [9.262, 0.116, 18.8], [0.674, 1.462, 18.439], [0.064, 7.636, 16.386], [9.289, 9.924, 16.648], [9.815, 1.259, 14.824], [6.856, 5.568, 15.004], [5.496, -0.054, 18.849]]}, "run_times": ["melt and quench of 2 cells with the learned potential PET-MAD, 64 runs (163 atoms): 2,073 to 5,103 s each on 4 vCPUs (AMD EPYC, Intel Xeon).", "r²SCAN relaxation in VASP, 128 runs (163 atoms): 1,079 to 4,768 s each on 16 vCPUs (AMD EPYC, Intel Xeon).", "HSE06 single point in VASP, 4 runs (163 atoms): 1,829 to 2,457 s each on 16 vCPUs (AMD EPYC, Intel Xeon)."]}